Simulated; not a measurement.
{"formula": "Mn2AuN", "space_group": "P6_3/mmc", "property": "electric field gradients and quadrupole couplings", "method": {"name": "r²SCAN", "program": "dft", "known_error": "These runs use the DFT code's usual PAW data, as the ground state did."}, "notes": ["The gradients are for atoms at rest. Vzz is the tensor's principal value of largest size. A coupling is the size of eQVzz/h, for the isotope's tabulated quadrupole moment Q (Stone, IAEA, INDC(NDS)-0833, 2021).", "Spin–orbit coupling is left out, which can move the gradients at and beside Au. In our tests it moved some heavy elements' by next to nothing, and Bi's in Bi₂Se₃ by over half.", "The gradients are those of the magnetic state, whose order, uneven filling of the orbitals or slight distortion can give a site a gradient or an asymmetry that the structure's symmetry forbids. Where it makes a site's atoms differ, the largest is given. An NQR line leaves out the hyperfine field of that order, which would split it.", "The remaining notes are on the crystal's structure and ground state.", "r²SCAN can give a metal moments that are too large, or that the real one lacks, and can choose the wrong order.", "r²SCAN's large moments on Mn made several metals' volumes over 5% too large in our tests."], "caution": "Some of these results are doubtful; see the notes after them.", "values": {"sites": {"Mn": {"Vzz_1e21_V_per_m2": -2.23, "asymmetry": 0.49, "isotope": "55Mn", "quadrupole_coupling_size_MHz": 17.8, "highest_NQR_line_MHz": 5.11}, "Au": {"Vzz_1e21_V_per_m2": -6.5, "asymmetry": 0.88, "Vzz_axis": "along c", "isotope": "197Au", "quadrupole_coupling_size_MHz": 86.0, "highest_NQR_line_MHz": 48.2}, "N": {"Vzz_1e21_V_per_m2": 0.6, "asymmetry": 0.97, "isotope": "14N", "quadrupole_coupling_size_MHz": 0.298, "highest_NQR_line_MHz": 0.296}}}, "structure": {"cell": {"a": 2.984, "c": 13.402}, "sites": [["Mn", "4f", "1/3", "2/3", 0.5855], ["Au", "2c", "1/3", "2/3", 0.25], ["N", "2a", 0, 0, 0]], "relaxed_in": "r²SCAN", "starting_structure": "a calculated one from the Open Quantum Materials Database"}, "ground_state": {"method": "r²SCAN", "program": "dft", "energy_above_hull_meV_per_atom": 18, "magnetic_order": "antiferromagnetic"}, "notes_on_the_results": {"notes": ["At Au, a coarser mesh of k-points changes the gradient by 12%.", "By Löwdin's projections in the DFT code, Au's d orbitals hold 9.71 electrons, and dxy + dx²−y² − (dxz + dyz)/2 − dz² is +0.04, with z along the axis of Vzz. These counts move charge from anions to cations, so they compare only between sites with like neighbours, and to about 0.03 electron. A positive imbalance makes Vzz more positive, but uneven p orbitals, which aren't counted, often outweigh it.", "The gradient at Au is less sure than the known error says. Those of linear gold(I) were 11 to 38% too small, and those of square-planar gold(III) up to 1.9 mm/s off, most of all where the measured one is near zero.", "At Mn and N, a coarser mesh of k-points may change the gradient by up to a quarter, or by 0.04 × 10²¹ V/m² where it is small.", "Where the asymmetry is near 1, Vzz's sign and axis say little.", "The remaining notes are on the crystal's structure and ground state.", "In its magnetic order, a distortion strains the crystal by up to 0.6% and shifts atoms by up to 0.07 Å, which is averaged out in the structure that is given."]}, "run_times": {"this_property": ["r²SCAN single point with electric field gradients (16 atoms, 952 k-points, spin-polarised): 40 s on 16 vCPUs (Intel Xeon).", "r²SCAN single point with electric field gradients on a coarser k-mesh as a check, 3 runs (16 atoms, 432 k-points, spin-polarised): 36 to 50 s each on 16 vCPUs (Intel Xeon), summing to 2.2 min.", "r²SCAN search for the lowest filling of the orbitals with electric field gradients on a coarser k-mesh as a check (16 atoms, 432 k-points, spin-polarised): 65 s on 16 vCPUs (Intel Xeon).", "r²SCAN single point (16 atoms, 600 k-points, spin-polarised): 44 s on 16 vCPUs (AMD EPYC).", "Together these used 76 vCPU-minutes."]}}